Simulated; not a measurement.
{"defect": "a dangling bond on N, backed by two Si", "passivant": "O in place of the N", "place": "0.2 Å into the Si₀.₇₅Ge₀.₂₅ from interface 2, strained Si₀.₇₅Ge₀.₂₅(110) under nitrided SiO₂", "stack": "nitrided SiO₂ on strained Si₀.₇₅Ge₀.₂₅(110)", "series": ["one dangling bond's passivants (at H131, a dangling bond on N, backed by two Si) in a stack of nitrided SiO₂ on strained Si₀.₇₅Ge₀.₂₅(110), by the passivant", "O in place of the X (X is the site's own atom), at the dangling bond that H131 leaves in a stack of nitrided SiO₂ on Si(110), and in stacks of the same bonding, by the channel's share of Ge"], "model": "The clean cell has 235 atoms and is 10.9 × 11.5 Å in the plane. It repeats 19 Å of Si₀.₇₅Ge₀.₂₅ and 13 Å of amorphous SiO₂, with no vacuum. In the plane the Si₀.₇₅Ge₀.₂₅ has r²SCAN's lattice constant of Si (a = 5.444 Å). The alloy has its share of Ge in each plane, at random, but its atoms that bond to the film's anions are all Si, and so are those that bear H. Its band edges are those of a 16-atom cell, which in r²SCAN lay within 0.06 eV (about 10% of the gap) of the mean of six random 64-atom ones. The film is one small, fully bonded network of about 2.3 g/cm³, which stands in for the glass. It has five N atoms near interface 1 and three near interface 2, but its band edges and permittivity are taken as the pure oxide's. The channel's atoms with one, two and three bonds to O or N number 11, 0 and 0 at interface 1, and 10, 0 and 1 at interface 2. The cell has the bonds of a model of nitrided SiO₂ on Si(110). That is one of 48 networks that were annealed by switching bonds under a model of springs, with four H atoms on chosen sorts of site. The learned potential PET-MAD relaxed the lowest, and r²SCAN chose among eight for a low energy, a clean gap, a small field in the channel and a usual density. The cell was aged until 47 anneals and pushes with PET-MAD proposed nothing that r²SCAN put 0.01 eV lower. r²SCAN then relaxed its atoms and its period. A real interface has many local structures, and this is only one.", "method": "Plane-wave PAW DFT in our DFT code, with waves that fade out about a cutoff of 510 eV and end at 561, the one k-point (¼, ¼, ¼) and 0.01 eV of Gaussian smearing. The meta-GGA r²SCAN and the screened hybrid HSE06 each relaxed all the atoms, at a fixed lattice. The learned potential PET-MAD, which knows no charge, relaxed 21 starts of the bare defect and 15 with the passivant, and proposed their forms. Rough neutral single points, and then the relaxed states' orbitals, suggested which charges could be stable with the Fermi level between about -1.6 and 2.5 eV on HSE06's scale below. No charge past ±4 was tried, nor past ±2 in a cell that differs from the clean one only by an O atom or an added H. r²SCAN relaxed the likeliest forms, and any that were built by rule, with the charge +4, +1, 0 or −1 when bare and +2, +1, 0 or −2 with the passivant. HSE06 relaxed the lowest of them, and further starts. Each charge's lowest state was then solved again with a free spin and a search for lower electronic states. A charge counts only if it stays at the defect, and its periodic images are removed by this study's own solution of Komsa and Pasquarello's model for layered dielectrics. The single points are only of the charges that HSE06 holds. So small a cell can't show a shallow level. A layer's band edges are calculated apart, in the same functional on a k-mesh, and lined up by the potential at its inner atoms. They are the bulk material's, and lack a thin layer's confinement, though a monolayer's are those of the lone sheet. A crystal's have r²SCAN's shift from spin–orbit coupling, which nothing else has, and a glass's lie in the tails of its bands. No energy has vibrations or temperature.", "known_errors": "Against 10 measured activation energies of H₂'s reaction with dangling bonds and of the H's loss, with zero-point terms, HSE06 was 0.35 eV off on average (16% of their size). That missed our marks, but beat predicting no change between like cases. The others' mean misses were: HISS 0.36 eV (17%), r²SCAN 0.39 eV (18%). At the Si and Ge of a channel, its barriers counted from H₂ in the gas were on average 0.33 eV too low (21%), and its energies to free an H atom 0.48 eV too high (18%). Some of the measured barriers count from H₂ dissolved in the oxide, which could move that first error by 0.1 eV (6%) either way. Those are all in Si, SiGe, SiC or SiO₂, and no other material's, passivant's or step's energy was checked. r²SCAN's anharmonic X–H stretches were on average 2.6% from 12 measured ones, some of them on free surfaces. That failed our check, as it did no better between like cases than predicting no change. Against 10 measured levels of dangling bonds at Si and SiC under SiO₂, HSE06 was 0.58 eV off on average (28% of the gap). That failed our check, as it did no better between like cases than predicting no change. On Si its +1/0 levels were on average 0.31 eV too low (28%), and its 0/−1 levels 0.13 eV too high (12%). On SiC those of a C adatom over a second-layer C, which may not be the measured centre, were 2.01 eV too high (62%). Against 46 measured levels of main-group defects in bulk crystals, placed in the middle of such stacks' channels, HSE06 gave a value for 43, and was 0.13 eV off on average (7% of the gap). That missed our marks, but beat predicting no change between like cases. Against 24 measured levels of transition metals placed likewise, HSE06 was 0.18 eV off on average (13% of the gap). That passed our check. Against 9 measured levels in insulators, which are less surely assigned, HSE06 gave a value for 7, and was 0.54 eV off on average (8% of the insulator's calculated gap), mostly too low. That missed our marks, but beat predicting no change between like cases. Against 36 measured valence offsets at insulators, HSE06 was 0.73 eV off on average (36% of their size), mostly too low. That missed our marks, but beat predicting no change between like cases. HSE06's isotropic hyperfine couplings were a median of 22% from 9 measured ones. That missed our marks, but beat predicting no change between like cases. A 4×4 k-mesh moved r²SCAN's formation energies of seven defects by up to 0.03 eV (about 1%) in a stack on Si that is 12 Å wide, and a Si vacancy's by 0.18 eV (about 5%) in one of 11 Å. The search for forms had one round unless the method says two, and it can miss a lower one, above all in a glass. After one round, a harder search put some charge over 0.1 eV lower in r²SCAN in 18 of 70 random defects, by 0.55 eV on average (19% of those formation energies) and up to 1.3. After two, a third round did so in 8 of 50 others, by 0.47 eV on average (23% of those formation energies) and up to 1.0. A state with fewer than two unpaired electrons had our DFT code's light search for lower electronic states, and its standard one lowered none of 180 such states. In 139 defects, VASP's r²SCAN levels on the same structures differed by 0.02 eV on average (0.8% of the first layer's HSE06 gap). In 73 cases drawn at random, a wider search from another seed found a passivated form over 0.1 eV lower in r²SCAN for 21, by up to 3.44 eV (74% of its binding energy). In 69 cases, VASP's r²SCAN binding energy on the same structures differed by 0.03 eV on average (0.5%).", "notes": ["Where a charge has rebonded, that goes into its binding and reaction energies too.", "Bare: In HSE06's charge +1 and 0 every held start rebonded, so that the defect left the site at which it was made, or spread into the glass. A level to a charge that stayed includes that rearrangement, which needn't be undone when the carrier returns.", "Bare: At a level outside the gap of Si₀.₇₅Ge₀.₂₅, one of the two charges would in time give its carrier to those bands. It stays at the defect here, since this thin cell's gap is wider or its own atoms hold it.", "With the passivant: None of the other charges that were tried gave HSE06 a deep level in that range. This cell can't show a shallow level.", "With the passivant: The defect may have further levels in its own layer's wider gap, since a charge whose orbital lies in the bands of Si₀.₇₅Ge₀.₂₅ can't be kept on it here."], "conventions": "Edges, levels and orbitals count from each functional's own valence edge of Si₀.₇₅Ge₀.₂₅, where that layer comes nearest to the bare defect. A built-in field makes that edge vary with depth, which moves any energy that changes the charge. A binding energy is what it takes to remove the passivant, and a reaction energy is negative where passivation gives energy off. An energy at an edge or at mid-gap has the Fermi level there in Si₀.₇₅Ge₀.₂₅, and each defect in its lowest held charge. Atoms keep their numbers in the clean stack, added ones follow those, and z runs across the layers. Each near atom is at its periodic image nearest the defect, so a bond may cross the cell's edge. An IAO charge is an atom's charge in our DFT code's intrinsic atomic orbitals.", "band_edges_eV": {"HSE06": {"Si₀.₇₅Ge₀.₂₅": {"valence": 0.0, "conduction": 0.9}, "amorphous SiO₂": {"valence": -3.9, "conduction": 3.57}}, "HISS": {"Si₀.₇₅Ge₀.₂₅": {"valence": 0.0, "conduction": 1.16}, "amorphous SiO₂": {"valence": -4.42, "conduction": 4.12}}, "TASK": {"Si₀.₇₅Ge₀.₂₅": {"valence": 0.0, "conduction": 0.82}, "amorphous SiO₂": {"valence": -3.68, "conduction": 4.81}}, "r²SCAN": {"Si₀.₇₅Ge₀.₂₅": {"valence": 0.0, "conduction": 0.55}, "amorphous SiO₂": {"valence": -3.3, "conduction": 3.06}}, "G₀W₀ from HSE06, in the bulk crystal, on HSE06's scale, with no like correction to the defect's levels": {"known_error": "G₀W₀'s edges aren't shown to be better than the hybrids'. It has no vertex terms or vibrations, its gap of Si is 1.41 eV, or 26% over the 1.12 measured at room temperature, and a start from r²SCAN made seven crystals' gaps 6 to 15% narrower.", "Si₀.₇₅Ge₀.₂₅": {"valence": -0.55, "conduction": 0.61}}}, "reaction_energy_at_mid-gap_eV": {"exchanging atoms with O₂ molecules and N₂ molecules": {"HSE06": -3.64, "HISS": -3.76, "r²SCAN": -3.55}}, "effect on the gap of Si₀.₇₅Ge₀.₂₅": {"bare, it has a deep level in the gap, with a charge that has rebonded; with the passivant, it is neutral across the gap": ["HSE06", "HISS", "r²SCAN"]}, "lowest_held_charges_as_the_Fermi_level_rises_through_that_gap": {"bare": {"HSE06": ["+1", "0"], "HISS": ["+1", "0"], "TASK": ["+1", "0"], "r²SCAN": ["+1", "0"]}, "passivated": {"HSE06": ["0"], "HISS": ["0"], "r²SCAN": ["0"]}}, "charge_transition_levels_eV": {"bare": {"+1/0": {"HSE06": 0.35, "HISS": 0.42, "TASK": 0.18, "r²SCAN": 0.13}, "0/−1": {"HSE06": 1.11, "HISS": 1.38, "TASK": 0.86, "r²SCAN": 0.86}}, "passivated": "No deep level was found."}, "agreement_of_the_functionals": {"all_give_the_reaction_with_the_elements_one_sign": true, "all_give_one_effect_on_the_gap": true}, "bare_at_mid-gap_in_HSE06": [{"charge": "0", "net_spin_moment_mu_B": 1, "atoms": [{"atom": "N130", "bonds_angstrom": {"Si3": 1.723, "Si160": 1.729, "Si1": 1.754}, "bond_angles_degrees": [117.3, 119.1, 119.7], "iao_charge": -1.07, "iao_charge_in_the_clean_stack": -1.04}, {"atom": "Si3", "bonds_angstrom": {"N130": 1.723, "Si4": 2.29, "Si14": 2.315}, "bond_angles_degrees": [112.1, 112.6, 123.1], "iao_charge": 0.36, "iao_charge_in_the_clean_stack": 0.4}, {"atom": "Si1", "bonds_angstrom": {"O199": 1.619, "N130": 1.754, "Si7": 2.3, "Si23": 2.386}, "bond_angles_degrees": [92.4, 101.0, 109.2, 110.3, 117.7, 126.0], "iao_charge": 0.92, "iao_charge_in_the_clean_stack": 0.51}], "new_bonds_angstrom": {"Si1–N130": 1.75}, "broken_bonds_angstrom": {"Si1–Si3": 3.0}, "largest_move_of_a_host_atom_angstrom": {"within 5 Å": 1.25, "beyond": 0.32}, "hirshfeld_spins": {"Si3": 0.5}, "hyperfine_couplings_MHz": [{"atom": "Si3", "isotope": "Si-29", "isotropic": -308.1, "principal_values": [-438.5, -244.4, -241.4]}, {"atom": "Si13", "isotope": "Si-29", "isotropic": -58.3, "principal_values": [-71.5, -52.1, -51.4]}, {"atom": "Si14", "isotope": "Si-29", "isotropic": -28.1, "principal_values": [-31.8, -27.8, -24.7]}, {"atom": "Ge29", "isotope": "Ge-73", "isotropic": -20.2, "principal_values": [-24.6, -18.3, -17.7]}], "localised_orbitals": [{"eV": -0.03, "spin": "up", "filling": 1.0, "share_on_the_near_atoms": 0.58, "largest_shares": {"Si3": 0.34, "Si14": 0.06}}], "included_correction_for_periodic_images_eV": 0.0}], "passivated_in_HSE06": [{"charge": "0", "net_spin_moment_mu_B": 0, "atoms": [{"atom": "O236", "bonds_angstrom": {"Si160": 1.605, "Si3": 1.642}, "bond_angles_degrees": [140.5], "iao_charge": -0.9}], "new_bonds_angstrom": {"Si3–O236": 1.64, "Si160–O236": 1.61}, "largest_move_of_a_host_atom_angstrom": {"within 5 Å": 0.09, "beyond": 0.07}, "included_correction_for_periodic_images_eV": 0.0, "near_atoms_angstrom": {"O236": [0.0, 0.0, 0.0], "Si160": [0.73, 1.25, -0.69], "Si3": [-1.05, -0.35, 1.21], "O180": [0.89, 0.81, -2.22], "O224": [2.19, 1.49, -0.06], "N129": [-0.07, 2.78, -0.62], "O232": [0.27, -2.34, -2.01], "Si1": [-2.37, 1.59, 1.23], "Si14": [0.37, -0.52, 3.08], "O194": [2.28, -2.5, -0.35], "Si4": [-2.14, -2.45, 1.1], "Si7": [-0.91, 3.37, 0.82], "O199": [-3.23, 1.65, -0.16], "Si2": [3.1, 1.43, 1.29], "Si146": [1.3, -3.36, -1.3], "Ge24": [1.68, 1.48, 3.14], "Si156": [2.1, 0.44, -3.21]}}], "charges_tried_and_not_held_with_the_passivant": {"HSE06": {"+1": "a hole lay in the stack's own filled states, wholly or in part"}, "r²SCAN": {"+2": "a hole lay in the stack's own filled states, wholly or in part", "+1": "a hole lay in the stack's own filled states, wholly or in part", "−2": "an electron lay in the stack's own empty states, wholly or in part"}}, "run_times": ["r²SCAN relaxation in our DFT code, 18 runs (234 to 235 atoms): 61 to 773 s each on 16 vCPUs (AMD EPYC, Intel Xeon).", "search of the defect's forms with the learned potential PET-MAD, 2 runs (234 atoms): 252 to 266 s each on 16 vCPUs (AMD EPYC, Intel Xeon).", "r²SCAN single point with a search for lower states in our DFT code, 5 runs (234 to 235 atoms): 116 to 326 s each on 16 vCPUs (AMD EPYC, Intel Xeon).", "r²SCAN rough single points on the proposed forms in our DFT code, 3 runs (234 atoms): 65 to 212 s each on 16 vCPUs (AMD EPYC, Intel Xeon, Intel Xeon Platinum 8375C).", "HSE06 relaxation in our DFT code, 6 runs (234 to 235 atoms): 268 to 722 s each on 16 vCPUs (AMD EPYC, Intel Xeon).", "HSE06 single point with a search for lower states in our DFT code, 4 runs (234 to 235 atoms): 30 to 37 s each on one H200.", "HISS single point with a search for lower states in our DFT code, 4 runs (234 to 235 atoms): 46 to 57 s each on one H200.", "TASK single point with a search for lower states in our DFT code, 4 runs (234 to 235 atoms): 108 to 221 s each on 16 vCPUs (AMD EPYC, Intel Xeon).", "HSE06 single point with a search for lower states in our DFT code (234 atoms): 603 s on 32 vCPUs (AMD EPYC).", "HISS single point with a search for lower states in our DFT code (234 atoms): 639 s on 32 vCPUs (AMD EPYC)."]}